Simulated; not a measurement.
{"formula": "KCdNpCl6", "space_group": "P-31c", "property": "effective masses", "method": {"name": "r²SCAN+rVV10 without spin–orbit coupling or phonons, as the bare bands' conductivity masses, averaged over each edge's carriers at 300 K", "program": "The DFT code and BoltzTraP2 26.3.1"}, "notes": ["A carrier's mass is the harmonic mean over directions.", "The distance to the next band is the least at one k-point, among the states within 0.1 eV of the edge.", "The masses are averaged over magnetic domains.", "A density-of-states mass is that of one band with both spins which would hold as many carriers.", "The moments are held in their order, which a real crystal may have lost at 300 K. Another order, even of nearly the same energy, can halve or double a heavy mass.", "Values are capped at 50 mₑ. A heavier mass is only rough, and the interpolation's noise can make it far too light.", "In reality an actinide's 5f bands are much changed by spin–orbit coupling and by correlation, which are left out, so the figures for any edge that is made of them are only a rough guide.", "The remaining notes are on the crystal's structure and ground state.", "A partly filled 5f shell has several states in r²SCAN, and a calculation can end in one that is up to 0.1 eV per atom above the lowest, with another gap and another ranking of the magnetic orders.", "The ground state's moments on neptunium are the spins alone, without the orbital moments that spin–orbit coupling brings. The real moments on neptunium, and their order, may be quite different, or they may vanish.", "r²SCAN puts the filled 5f levels of neptunium too high and the empty ones too low, so the real gap may be much wider than r²SCAN's, as it was by 1.5 to 2 eV in our tests of three dioxides.", "With spin–orbit coupling a gap in r²SCAN+rVV10 is usually too narrow, so it needn't be nearer the real one than the gap without.", "r²SCAN+rVV10 can choose the wrong magnetic order, or give one to a crystal that really has none."], "caution": "Some of these results are doubtful; see the notes after them.", "values": {"electron_mass_mₑ": "over 50", "electron_masses_by_direction_mₑ": {"in the ab plane": "over 50", "along c": "over 50"}, "electron_density_of_states_mass_mₑ": 20, "effective_density_of_conduction_states_at_300_K_per_cm3": 2.3e+21, "conduction_bottom_at": "L", "distance_to_the_next_conduction_band_of_its_spin_eV": 0.0, "distance_to_the_conduction_bottom_of_the_other_spin_eV": 0.33, "hole_mass_mₑ": "over 50", "hole_masses_by_direction_mₑ": {"in the ab plane": "over 50", "along c": "over 50"}, "hole_density_of_states_mass_mₑ": 16, "effective_density_of_valence_states_at_300_K_per_cm3": 1.6e+21, "valence_top_at": "Γ", "distance_to_the_next_valence_band_of_its_spin_eV": 0.0, "distance_to_the_valence_top_of_the_other_spin_eV": 2.79}, "structure": {"cell": {"a": 6.999, "c": 12.946}, "sites": [["K", "2b", 0, 0, 0], ["Cd", "2c", "1/3", "2/3", 0.25], ["Np", "2d", "2/3", "1/3", 0.25], ["Cl", "12i", 0.0127, 0.3734, 0.1328]], "relaxed_in": "r²SCAN+rVV10", "starting_structure": "a calculated one from the Alexandria database"}, "ground_state": {"method": "r²SCAN+rVV10", "program": "dft", "energy_above_hull_meV_per_atom": 72, "magnetic_order": "ferromagnetic", "kind_of_order_is_decided_in_this_method": false}, "notes_on_the_results": {"notes": ["Electrons, whose edge lies at L: 210 mₑ in the ab plane and 490 along c, with a harmonic mean of 260. Their density-of-states mass, that of one band with both spins which would hold as many carriers as all their valleys do, is 20.2 mₑ. At the edge's own wavevector, the next band of its spin lies 0.01 eV higher. Among the states within 0.1 eV of the edge, that vertical distance falls to zero. The other spin's edge lies about 0.33 eV higher.", "Holes, whose edge lies at Γ: 180 mₑ in the ab plane and 410 along c, with a harmonic mean of 220. Their density-of-states mass, that of one band with both spins which would hold as many carriers as all their valleys do, is 16.0 mₑ. At the edge's own wavevector, the next band of its spin lies 0.02 eV lower. Among the states within 0.1 eV of the edge, that vertical distance falls to zero. The other spin's edge lies about 2.79 eV lower.", "HSE06 puts the conduction bottom at Γ, so the electrons' masses may differ from these.", "The gap of these bands, 1.91 eV, is well under HSE06's, 3.41, so their edges may be other states than the real ones, or have other shapes.", "The interpolation failed our checks on a uniform k-mesh of 108 points, so these masses are from one of 324, with any finer points near the band edges.", "The remaining notes are on the crystal's structure and ground state.", "The magnetic order is undecided, since the lowest states are too close to rank with confidence.", "A distortion to a lower symmetry strains the crystal by up to 1.0% and shifts atoms by up to 0.04 Å, which is averaged out in the structure that is given."], "on_the_method": {"known_error": "We have no test on magnets or on bands as narrow as its electrons' and holes', whose masses depend strongly on the functional, and whose real carriers often hop as small polarons."}}, "run_times": {"this_property": ["r²SCAN+rVV10 single point with band energies, 10 runs (18 atoms, 96 k-points, spin-polarised): from 3.3 min (bands at 56 k-points) to 13 min (bands at 1 k-point) on 16 vCPUs (Intel Xeon), summing to 58 min.", "BoltzTraP2, band interpolation and Boltzmann transport, 2 runs (18 atoms, 18 bands): 4 s (76 irreducible k-points) and 5 s (240 irreducible k-points) on 4 vCPUs (AMD EPYC).", "Together these used 15 vCPU-hours."]}}